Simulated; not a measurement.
{"reaction": "[Ce(H₂O)₈]³⁺ + C₂H₄NO₂⁻ ⇌ [Ce(C₂H₄NO₂)(H₂O)₇]²⁺ + H₂O", "what": "Binding of C₂H₄NO₂⁻, to give Ce(III) with 1 × glycinate, at a net charge of +2", "ligand": {"name": "glycinate", "as_a_neutral_molecule": "C₂H₅NO₂", "SMILES_without_its_movable_protons,_and_with_its_donors_numbered": "[NH2:1]CC([O-:2])=[O:3]"}, "about": "An equilibrium in water at 25 °C and infinite dilution, of the sort that decides what wet etches, cleans and polishes dissolve and keep in solution. A complex here has one central atom, and is given in its lowest form found, with whatever number of bound waters that has. Ions and ligands are crossed to fill series, so many of these species would really precipitate, polymerise or react further, or form too slowly to be seen, and none of that is considered.", "series": ["Binding of C₂H₄NO₂⁻, to give M(III) with 1 × glycinate, at a net charge of +2", "Binding of L, with a charge of −1, to give Ce(III) with 1 × L, at a net charge of +2", "Binding of C₂H₄NO₂⁻, to give Ce(III) with n × glycinate, at a net charge of +3 − n"], "method": {"solvent": "There are two models of the water, both inside a continuum. The fuller one gives each solute 12 explicit outer waters, beyond any that are bound to its centre. The other has no outer waters. The continuum has no hydrogen bonds, and hydrates small or highly charged ions too weakly, so without outer waters a reaction that neutralises charge is often too favourable by many powers of ten.", "structures": "The learned potential OrbMol-v2, with a cheap continuum and corrections from DFT, searched the number of bound waters, the donors, the protons' places, the shape and the conformation. The lowest forms were then relaxed in B3LYP-D4 by PySCF, in C-PCM water with SMD's radii, with def2-SVP on H to F, def2-TZVP on heavier atoms (less the main groups' f functions), and diffuse functions on N, chalcogens and halogens. They were ranked by their free energy in ωB97M-V, the main method, less 8 kJ/mol for each bound water, which is our estimate of its gain from outer waters. The lowest was given outer waters, as were any close second and any likely form with one or two more bound waters, which may last only among outer ones. The lowest of those was then taken, by that method and the potential's vibrations, or by DFT's own where those were in doubt. It's used in every method. The model with no outer waters uses the form from which that cluster was begun, which needn't be its own lowest. Except under its clusters, a species is described below as it is with no outer waters.", "outer_waters": "The learned potential searched about 250 arrangements of the outer waters on that form, and B3LYP-D4 relaxed the whole of the likeliest cluster in which the solute keeps its protons and ligands. Its vibrations are from one-sided differences of DFT's forces, less the potential's estimate of their anharmonic error. A solute X has the chemical potential of X(H₂O)₁₂, less that of (H₂O)₁₂ at a twelfth of the liquid's concentration. One minimum so stands for the liquid's many arrangements. Bound waters may come off as it relaxes, which leaves more than 12 outer ones, and those further ones are subtracted at water's own chemical potential. The solute's conformation isn't searched again among the waters, so it may keep an inner hydrogen bond that they would really open. A free ligand, or an ion with only water's ligands, usually has the mean of two or three independent searches. Any CCSD(T) value with outer waters is ωB97M-V's, plus what CCSD(T) changes in the reaction without them, in which each proton is for this counted as H₃O⁺ less H₂O. There is none if a species has another form among the waters.", "free_energies": "All methods share the terms for nuclear motion: a rigid rotor with B3LYP-D4's unscaled harmonic vibrations, from differences of its forces, with Grimme's free-rotor entropy for modes under about 100 cm⁻¹. Small imaginary wavenumbers, which waters' nearly free turns often give, count as real. The terms include the spin's multiplicity and the symmetry number, which for a complex and its clusters is that of its donors on the nearest ideal polyhedron, halved if it's chiral and its ligand isn't. A linear complex has the whole molecule's, if that is larger. Other forms, conformers and orbital degeneracy aren't counted. Solutes are at 1 mol/L, and water is the pure liquid.", "stand_ins": "So it searched again, with a closed-shell element standing in for the centre, for the forms and outer waters of [Ce(H₂O)₈]³⁺, and for the forms and outer waters of [Ce(C₂H₄NO₂)(H₂O)₇]²⁺. DFT relaxed both results with the real element, and the second was taken if it was clearly lower or a new form.", "energies": "Final energies are single points by PySCF, in the def2-TZVPD basis with density fitting, in SMD's continuum of water at 25 °C, with SMD18's radii for Br and I and at least 2 Å for each metal. Elements past Kr have def2's scalar-relativistic core potentials, and there is no other relativity, no spin–orbit coupling and no counterpoise correction. The second continuum is C-PCM, with 1.2 times the van der Waals radii (1.32 Å for H, and at least 2.4 Å for metals) and no surface tensions. The values in a vacuum are on the same structures. There most ions with two or more negative charges don't bind their last electrons, which only the basis holds in. Ce has def2-TZVP, with no diffuse functions. Open shells are unrestricted. Several fillings of the centre's open shell were tried where its levels lie close. ", "water": "With outer waters, a water molecule's chemical potential is the step from (H₂O)₁₂ to (H₂O)₁₃, by the means of about 16 searches of each. Without them, it's that of one molecule in the continuum, at 55.34 mol/L.", "properties": "Charges, spins and Wiberg's bond orders are of ωB97M-V's orbitals in SMD, in intrinsic atomic orbitals that are built on the free atoms' Hartree–Fock orbitals. The frontier levels are that calculation's too, where the lowest empty one is often a diffuse state, and the dipole is about the centre of mass.", "tests": "Of 464 species that were searched again with twice the starts, 13 came out over 14 kJ/mol lower with outer waters, which is 2.5 powers of ten in a constant, and 13 as much higher. The largest fall was 25 kJ/mol. Of 925 searches of outer waters on ions that had several, 1 ended over 25 kJ/mol above their middle one, or the lower of two. Such a stray is left out, but wouldn't be noticed in a complex with a ligand, which nearly always has only one. In 189 reactions with no outer waters, ωB97M-V/def2-QZVPPD was 2.9 kJ/mol from the main method on average (4.2% of their free energies' mean size). In 189 reactions with no outer waters, ωB97M-V by Psi4 was 0.9 kJ/mol from the main method on average (1.3% of their free energies' mean size).", "runs": "The runs below include those on rival forms, whose warnings needn't apply to the forms that are used."}, "results": [{"model": "with 12 outer waters", "equation": "[Ce(H₂O)₈]³⁺ + C₂H₄NO₂⁻ ⇌ [Ce(C₂H₄NO₂)(H₂O)₇]²⁺ + H₂O", "known_error": "Against 553 binding constants that were measured, or follow from measured constants, ωB97M-V's values with 12 outer waters were 2.5 powers of ten off on average (50% of their mean size), with a mean error of +1.8. The other methods' average misses were: PBE0-D3(BJ) 3.3, r²SCAN-D4 2.9, CCSD(T) 2.5 (on 131). Between like-charged cases that differ only in the ion or the ligand, the 2741 changes were off by 67% of their measured mean size, and 92% of the 1754 of a power of ten or more had the right sign. Within one oxidation state, the 2708 changes were off by 67% of their measured mean size, and 92% of the 1736 of a power of ten or more had the right sign. The check of ωB97M-V, whose marks were 2 powers of ten, 50% and 85%, was missed. For the 172 with a ligand that we class, like this one, as binding by two donors, the mean error was +2.3, with a standard deviation of 1.8. For the 51 with this case's charges, the mean error was +0.3, with a standard deviation of 2.1. For the 12 with this ion, the mean error was +1.8, with a standard deviation of 2.0. For the 20 with this ligand, the mean error was +0.5, with a standard deviation of 1.9.", "scatter": "Independent searches of one solute's outer waters scatter by about 6 kJ/mol, which here is a standard deviation of about 1.4 in the value.", "log₁₀ K of binding": {"ωB97M-V": 5.9, "PBE0-D3(BJ)": 3.9, "r²SCAN-D4": 5.7}, "agreement": "The 3 methods agree in sign, and span 2.0, or 34% of ωB97M-V's value. They share the structures and the model of the water, whose errors aren't in that spread."}, {"model": "with no outer waters", "equation": "[Ce(H₂O)₈]³⁺ + C₂H₄NO₂⁻ ⇌ [Ce(C₂H₄NO₂)(H₂O)₇]²⁺ + H₂O", "known_error": "Against 553 binding constants that were measured, or follow from measured constants, ωB97M-V's values with no outer waters were 9.3 powers of ten off on average (185% of their mean size), with a mean error of +9.3. The other methods' average misses were: PBE0-D3(BJ) 10.0, r²SCAN-D4 10.1, LC-ωPBE-D3(BJ) 10.4, CCSD(T) 9.1 (on 188). Between like-charged cases that differ only in the ion or the ligand, the 2741 changes were off by 121% of their measured mean size, and 93% of the 1754 of a power of ten or more had the right sign. Within one oxidation state, the 2708 changes were off by 120% of their measured mean size, and 93% of the 1736 of a power of ten or more had the right sign. The check of ωB97M-V, whose marks were 2 powers of ten, 50% and 85%, was missed. For the 172 with a ligand that we class, like this one, as binding by two donors, the mean error was +9.8, with a standard deviation of 4.6. For the 51 with this case's charges, the mean error was +10.5, with a standard deviation of 5.4. For the 12 with this ion, the mean error was +8.8, with a standard deviation of 4.4. For the 20 with this ligand, the mean error was +7.0, with a standard deviation of 3.0.", "log₁₀ K of binding": {"ωB97M-V": 8.0, "PBE0-D3(BJ)": 7.1, "r²SCAN-D4": 8.7, "LC-ωPBE-D3(BJ)": 7.2}, "agreement": "The 4 methods agree in sign, and span 1.6, or 20% of ωB97M-V's value. They share the structures and the model of the water, whose errors aren't in that spread.", "in_another_continuum": {"ωB97M-V in C-PCM": 16.4}}], "free_energy's_parts_kJ_per_mol": {"ωB97M-V energy in a vacuum": -1242.1, "ωB97M-V SMD solvation": 1169.1, "B3LYP-D4 nuclear motion, with spin and symmetry": 27.1, "total with no outer waters": -45.9, "ωB97M-V change to the model with outer waters": 12.1, "total with 12 outer waters": -33.8}, "species": [{"species": "[Ce(H₂O)₈]³⁺", "spin": "doublet", "spins_tried": ["doublet"], "ωB97M-V_⟨S²⟩": 0.75, "coordination_number": 8, "shape": "square antiprismatic", "bonds_to_the_centre": [{"donor": "H₂O", "B3LYP-D4_lengths_Å": [2.553, 2.557, 2.558, 2.562, 2.57, 2.571, 2.587, 2.587], "ωB97M-V_bond_orders": [0.32, 0.32, 0.32, 0.32, 0.31, 0.31, 0.3, 0.3]}], "ωB97M-V_charges_e": {"Ce": 1.59, "H₂O, on average": 0.18}, "ωB97M-V_spin_on_the_centre": 1.0, "most_positive_proton": {"on": "O", "ωB97M-V_charge_e": 0.432, "B3LYP-D4_bond_length_Å": 0.971}, "ωB97M-V_levels_eV": {"highest filled": -9.406, "lowest empty": 0.148}, "ωB97M-V_dipole_D": 0.64, "ωB97M-V_SMD_solvation_energy_kJ_per_mol": -1853.2, "B3LYP-D4_zero_point_energy_kJ_per_mol": 493.0, "symmetry_number": 8, "searched": {"relaxations by the learned potential": 528, "constitutions ranked by DFT": 22, "forms that DFT began to relax": 13}, "other_forms": [{"form": "[Ce(H₂O)₉]³⁺", "spin": "doublet", "shape": "tricapped trigonal prismatic", "donors": {"H₂O": 9}, "free_energy_above_it_with_no_outer_waters_kJ_per_mol": {"ωB97M-V": -2.5, "PBE0-D3(BJ)": 3.0, "r²SCAN-D4": -5.6, "LC-ωPBE-D3(BJ)": 4.5}}, {"form": "[Ce(H₂O)₇]³⁺", "spin": "doublet", "shape": "capped octahedral", "donors": {"H₂O": 7}, "free_energy_above_it_with_no_outer_waters_kJ_per_mol": {"ωB97M-V": 10.2, "PBE0-D3(BJ)": 6.1, "r²SCAN-D4": 14.4, "LC-ωPBE-D3(BJ)": 4.2}}], "forms_compared_with_outer_waters": {"about": "Each is from its own search, and as DFT left it. ", "forms": [{"form": "[Ce(H₂O)₈]³⁺", "spin": "doublet", "shape": "square antiprismatic", "donors": {"H₂O": 8}}, {"form": "[Ce(H₂O)₉]³⁺", "spin": "doublet", "shape": "capped square antiprismatic", "donors": {"H₂O": 9}}]}, "its_clusters_with_outer_waters": [{"hydrogen_bonds_given_to_the_outer_waters": 15, "hydrogen_bonds_taken_from_them": 6, "ωB97M-V_charge_on_them_e": 0.63, "B3LYP-D4_bonds_to_the_centre_Å": {"H₂O": [2.527, 2.54, 2.597, 2.598, 2.6, 2.601, 2.615, 2.618]}, "ωB97M-V_chemical_potential_less_that_with_no_outer_waters_kJ_per_mol": -4.1}, {"hydrogen_bonds_given_to_the_outer_waters": 15, "hydrogen_bonds_taken_from_them": 2, "ωB97M-V_charge_on_them_e": 0.85, "B3LYP-D4_bonds_to_the_centre_Å": {"H₂O": [2.527, 2.531, 2.538, 2.554, 2.568, 2.568, 2.625, 2.665]}, "ωB97M-V_chemical_potential_less_that_with_no_outer_waters_kJ_per_mol": -20.2}]}, {"species": "C₂H₄NO₂⁻", "spin": "singlet", "most_positive_proton": {"on": "N", "ωB97M-V_charge_e": 0.298, "B3LYP-D4_bond_length_Å": 1.021}, "ωB97M-V_most_negative_donor's_charge_e": -0.8, "ωB97M-V_levels_eV": {"highest filled": -9.152, "lowest empty": 1.204}, "ωB97M-V_dipole_D": 8.14, "ωB97M-V_SMD_solvation_energy_kJ_per_mol": -314.9, "B3LYP-D4_zero_point_energy_kJ_per_mol": 174.2, "symmetry_number": 1, "searched": {"relaxations by the learned potential": 132, "constitutions ranked by DFT": 1, "forms that DFT began to relax": 1}, "its_clusters_with_outer_waters": [{"hydrogen_bonds_given_to_the_outer_waters": 0, "hydrogen_bonds_taken_from_them": 6, "ωB97M-V_charge_on_them_e": -0.44, "ωB97M-V_chemical_potential_less_that_with_no_outer_waters_kJ_per_mol": -21.5}, {"hydrogen_bonds_given_to_the_outer_waters": 0, "hydrogen_bonds_taken_from_them": 6, "ωB97M-V_charge_on_them_e": -0.46, "ωB97M-V_chemical_potential_less_that_with_no_outer_waters_kJ_per_mol": -17.7}, {"hydrogen_bonds_given_to_the_outer_waters": 0, "hydrogen_bonds_taken_from_them": 5, "ωB97M-V_charge_on_them_e": -0.42, "ωB97M-V_chemical_potential_less_that_with_no_outer_waters_kJ_per_mol": -10.9}]}, {"species": "[Ce(C₂H₄NO₂)(H₂O)₇]²⁺", "spin": "doublet", "spins_tried": ["doublet"], "ωB97M-V_⟨S²⟩": 0.75, "coordination_number": 9, "shape": "tricapped trigonal prismatic", "bonds_to_the_centre": [{"donor": "carboxyl O of C₂H₄NO₂", "B3LYP-D4_lengths_Å": [2.532, 2.613], "ωB97M-V_bond_orders": [0.35, 0.29]}, {"donor": "H₂O", "B3LYP-D4_lengths_Å": [2.59, 2.592, 2.604, 2.608, 2.609, 2.612, 2.628], "ωB97M-V_bond_orders": [0.29, 0.3, 0.29, 0.28, 0.29, 0.28, 0.28]}], "ωB97M-V_charges_e": {"Ce": 1.48, "C₂H₄NO₂": -0.6, "H₂O, on average": 0.16}, "ωB97M-V_spin_on_the_centre": 1.01, "most_positive_proton": {"on": "O", "ωB97M-V_charge_e": 0.429, "B3LYP-D4_bond_length_Å": 0.97}, "ωB97M-V_levels_eV": {"highest filled": -9.035, "lowest empty": 0.231}, "ωB97M-V_dipole_D": 19.13, "ωB97M-V_SMD_solvation_energy_kJ_per_mol": -968.2, "B3LYP-D4_zero_point_energy_kJ_per_mol": 615.0, "symmetry_number": 0.5, "searched": {"relaxations by the learned potential": 928, "constitutions ranked by DFT": 167, "forms that DFT began to relax": 43}, "other_forms": [{"form": "[Ce(C₂H₄NO₂)(H₂O)₇]²⁺", "spin": "doublet", "shape": "square antiprismatic", "donors": {"carboxyl O of C₂H₄NO₂": 1, "H₂O": 7}, "free_energy_above_it_with_no_outer_waters_kJ_per_mol": {"ωB97M-V": 1.3, "PBE0-D3(BJ)": -9.3, "r²SCAN-D4": -2.8, "LC-ωPBE-D3(BJ)": -4.2}}, {"form": "[Ce(C₂H₄NO₂)(H₂O)₆]²⁺", "spin": "doublet", "shape": "dodecahedral", "donors": {"amine N of C₂H₄NO₂": 1, "carboxyl O of C₂H₄NO₂": 1, "H₂O": 6}, "free_energy_above_it_with_no_outer_waters_kJ_per_mol": {"ωB97M-V": -2.8, "PBE0-D3(BJ)": -13.2, "r²SCAN-D4": 0.6, "LC-ωPBE-D3(BJ)": -13.9}}], "B3LYP-D4_harmonic_wavenumbers_cm⁻¹": "33 43 45 52 66 68 76 82 88 94 99 100 104 111 113 116 118 126 130 133 146 148 162 176 187 212 218 223 233 243 249 254 262 283 302 303 306 319 322 325 337 390 395 400 413 418 422 508 525 573 689 867 918 946 1135 1169 1328 1362 1390 1480 1538 1563 1566 1567 1568 1569 1574 1576 1605 3044 3093 3498 3574 3753 3754 3756 3757 3758 3759 3759 3832 3832 3836 3836 3837 3839 3840", "B3LYP-D4_atoms_Å": "Ce 0.000 0.000 0.000; N 3.156 -3.849 1.939; C 2.516 -3.643 0.653; C 1.670 -2.386 0.485; O 1.099 -2.191 -0.636; O 1.539 -1.555 1.429; H 3.776 -3.068 2.161; H 2.461 -3.888 2.685; H 3.275 -3.618 -0.148; H 1.860 -4.497 0.415; O -1.782 -1.316 -1.376; O -1.402 -1.479 1.635; O 2.487 0.716 -0.283; O 0.424 1.201 2.255; O 0.186 2.578 -0.479; O -2.311 1.163 0.340; O 0.281 0.426 -2.541; H 2.620 1.677 -0.281; H -3.041 0.619 0.676; H -2.141 -1.054 2.099; H 0.752 0.610 2.951; H -2.492 -0.765 -1.741; H 1.115 0.856 -2.791; H 0.241 3.110 0.331; H -2.233 -1.965 -0.811; H -0.573 2.937 -0.965; H -0.842 -1.858 2.331; H -2.311 1.963 0.889; H 3.064 0.374 0.419; H -0.349 1.643 2.641; H 0.226 -0.368 -3.095", "forms_compared_with_outer_waters": {"about": "Each is from its own search, and as DFT left it. Their free energies are by ωB97M-V and the learned potential's vibrations, and are unsure by about 10 kJ/mol. ", "forms": [{"form": "[Ce(C₂H₄NO₂)(H₂O)₇]²⁺", "spin": "doublet", "shape": "capped square antiprismatic", "donors": {"carboxyl O of C₂H₄NO₂": 2, "H₂O": 7}, "free_energy_kJ_per_mol": 0}, {"form": "[Ce(C₂H₄NO₂)(H₂O)₇]²⁺", "spin": "doublet", "shape": "square antiprismatic", "donors": {"carboxyl O of C₂H₄NO₂": 1, "H₂O": 7}, "free_energy_kJ_per_mol": 22}]}, "its_clusters_with_outer_waters": [{"hydrogen_bonds_given_to_the_outer_waters": 13, "hydrogen_bonds_taken_from_them": 6, "ωB97M-V_charge_on_them_e": 0.37, "B3LYP-D4_bonds_to_the_centre_Å": {"carboxyl O of C₂H₄NO₂": [2.602, 2.665], "H₂O": [2.537, 2.549, 2.564, 2.586, 2.611, 2.639, 2.671]}, "ωB97M-V_chemical_potential_less_that_with_no_outer_waters_kJ_per_mol": -25.8}], "the_first_cluster's_B3LYP-D4_atoms_Å": "Ce 0.000 0.000 0.000; N 2.596 -4.085 1.730; C 2.220 -3.846 0.337; C 1.744 -2.428 0.103; O 1.088 -2.163 -0.954; O 1.973 -1.520 0.946; H 2.862 -5.064 1.847; H 3.422 -3.534 1.976; H 3.040 -4.029 -0.383; H 1.398 -4.521 0.058; O -2.015 -1.124 -1.119; O -0.878 -1.881 1.543; O 2.354 0.883 -0.704; O 0.787 1.009 2.190; O -0.327 2.556 -0.566; O -2.266 0.955 1.045; O 0.032 0.353 -2.524; H 2.273 1.625 -1.348; H -2.839 0.218 1.363; H -1.782 -1.713 1.890; H 1.210 0.374 2.817; H -2.452 -0.667 -1.868; H 0.584 1.042 -2.930; H -0.296 3.228 0.164; H -2.704 -1.696 -0.721; H -1.246 2.579 -0.919; H -0.366 -2.335 2.263; H -2.712 1.357 0.267; H 2.871 1.230 0.039; H 0.103 1.505 2.692; H -0.232 -0.294 -3.219; O -0.308 4.399 1.434; H 0.586 4.627 1.729; H -0.680 3.833 2.151; O -3.891 -2.925 -0.044; H -3.158 -3.594 -0.029; H -4.609 -3.300 -0.575; O -1.541 -4.253 0.070; H -1.199 -3.463 0.543; H -1.206 -4.151 -0.845; O -0.449 -3.657 -2.529; H 0.233 -3.182 -1.981; H 0.018 -4.398 -2.943; O -3.517 -1.255 2.035; H -3.867 -1.890 1.364; H -4.069 -1.343 2.825; O -1.369 2.488 3.069; H -1.905 2.502 3.875; H -1.874 1.969 2.392; O 0.577 -3.251 3.369; H 1.322 -3.635 2.798; H 0.135 -4.007 3.782; O 1.544 2.769 -2.507; H 1.915 3.633 -2.740; H 0.828 2.934 -1.845; O -2.933 2.142 -1.393; H -2.989 1.505 -2.138; H -3.592 2.828 -1.577; O -0.992 -1.530 -4.217; H -0.833 -2.356 -3.695; H -0.628 -1.694 -5.100; O -3.066 0.122 -3.380; H -3.943 -0.194 -3.642; H -2.421 -0.442 -3.865; O 2.163 -0.928 3.588; H 1.557 -1.616 3.925; H 2.320 -1.244 2.669"}], "run_times": ["a search by a learned potential (OrbMol-v2, with a cheap continuum), with single points by B3LYP-D4 in C-PCM water in PySCF, 5 runs (3 to 37 atoms): 18 to 3,523 s each on 8 vCPUs (AMD EPYC, Intel Xeon).", "relaxation of the likeliest forms by B3LYP-D4 in C-PCM water, in PySCF, 9 runs (28 to 37 atoms): 551 to 5,099 s each on 16 vCPUs (AMD EPYC, Intel Xeon).", "a search by a learned potential (OrbMol-v2, with a cheap continuum), with single points and forces by B3LYP-D4 in C-PCM water in PySCF, 3 runs (31 to 34 atoms): 680 to 3,657 s each on 8 vCPUs (AMD EPYC, Intel Xeon).", "a search by a learned potential (OrbMol-v2, with a cheap continuum and a closed-shell stand-in for the centre), with single points by B3LYP-D4 in C-PCM water in PySCF, 2 runs (28 to 34 atoms): 506 to 4,559 s each on 8 vCPUs (AMD EPYC).", "a search by a learned potential (OrbMol-v2, with a cheap continuum and a closed-shell stand-in for the centre), with single points and forces by B3LYP-D4 in C-PCM water in PySCF (28 atoms): 740 s on 8 vCPUs (AMD EPYC).", "relaxation of the likeliest forms by B3LYP-D4 in C-PCM water, in PySCF (19 atoms): 372 s on 8 vCPUs (AMD EPYC).", "relaxation of the likeliest forms by B3LYP-D4 in C-PCM water, in PySCF, 2 runs (3 to 9 atoms): 17 to 30 s each on 4 vCPUs (AMD EPYC).", "vibrations by B3LYP-D4 in C-PCM water, in PySCF, 2 runs (3 to 9 atoms): 5 to 64 s each on 4 vCPUs (AMD EPYC, Intel Xeon).", "def2-TZVPD single points in PySCF, in four functionals in SMD water, and in ωB97M-V also in C-PCM and a vacuum, 6 runs (3 to 25 atoms): 11 to 1,689 s each on 4 vCPUs (AMD EPYC, Intel Xeon).", "def2-TZVPD single points in PySCF, in four functionals in SMD water, and in ωB97M-V also in C-PCM and a vacuum, 18 runs (25 to 34 atoms): 748 to 2,149 s each on 8 vCPUs (AMD EPYC, Intel Xeon).", "vibrations by B3LYP-D4 in C-PCM water, in PySCF, 5 runs (28 to 31 atoms): 1,016 to 1,871 s each on 32 vCPUs (AMD EPYC, Intel Xeon).", "vibrations by B3LYP-D4 in C-PCM water, in PySCF, 2 runs (22 to 25 atoms): 736 to 1,107 s each on 16 vCPUs (AMD EPYC).", "a search of outer waters by a learned potential (OrbMol-v2, with a cheap continuum), 9 runs (45 to 67 atoms): 724 to 1,782 s each on 32 vCPUs (AMD EPYC, Intel Xeon).", "relaxation with outer waters by B3LYP-D4 in C-PCM water, in PySCF, 12 runs (61 to 67 atoms): 1,302 to 3,863 s each on 32 vCPUs (AMD EPYC, Intel Xeon).", "a search of outer waters by a learned potential (OrbMol-v2, with a cheap continuum), with a closed-shell stand-in for the centre, 6 runs (61 to 67 atoms): 1,652 to 2,475 s each on 32 vCPUs (AMD EPYC, Intel Xeon).", "def2-TZVPD single points in PySCF, in three functionals in SMD water, 6 runs (61 to 67 atoms): 1,321 to 2,332 s each on 32 vCPUs (AMD EPYC, Intel Xeon).", "vibrations with outer waters by B3LYP-D4 in C-PCM water, in PySCF, 20 runs (45 to 67 atoms): 1,414 to 3,890 s each on 32 vCPUs (AMD EPYC, Intel Xeon).", "relaxation with outer waters by B3LYP-D4 in C-PCM water, in PySCF, 3 runs (45 atoms): 525 to 1,038 s each on 16 vCPUs (AMD EPYC).", "def2-TZVPD single points in PySCF, in three functionals in SMD water, 3 runs (45 atoms): 602 to 894 s each on 16 vCPUs (AMD EPYC).", "a search by a learned potential, with no result as it passed its time limit: 5,404 s on 8 vCPUs (Intel Xeon).", "a search by a learned potential (OrbMol-v2, with a cheap continuum and a closed-shell stand-in for the centre), with single points and forces by B3LYP-D4 in C-PCM water in PySCF (34 atoms): 2,182 s on 32 vCPUs (AMD EPYC)."]}